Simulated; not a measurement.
{"material": "amorphous Si₃₉Ge₂₆Te₃₅", "nominal_atomic_percent": {"Ge": 26.0, "Si": 39.0, "Te": 35.0}, "how_its_cells_were_made": "A learned potential (a NEP) cooled 6 melts of about 100 atoms (starting temperature 1200 K) at 0.7 K/ps, under 0.3 GPa, and another, PET-MAD, annealed them. VASP, in r²SCAN+rVV10 without spin, then relaxed each glass's atoms and volume at 0 K. The melts were cooled under a load, which was chosen to bring six trial glasses near their measured densities. So fast a quench leaves more disorder than a real glass has, and the composition may really crystallise or unmix.", "cell": "Number 1 of 6. One cell's values scatter about the glass's.", "atoms_in_the_cell": {"Ge": 26, "Si": 39, "Te": 35}, "structure": {"method": "A learned potential's quench, last relaxed in r²SCAN+rVV10 by our DFT code.", "cubic_cell_side_angstrom": 14.041, "positions_angstrom": {"Ge": [[4.11, 2.89, 9.76], [9.49, 7.47, 10.3], [10.11, 12.04, 12.36], [3.5, 2.97, 1.04], [11.46, 0.08, 12.79], [8.4, 11.59, 9.21], [1.03, 2.71, 3.71], [2.85, 13.97, 5.11], [0.64, 4.34, 6.59], [9.44, 0.89, 3.58], [0.57, 10.38, 5.67], [11.8, 1.29, 2.85], [1.24, 3.92, 1.55], [7.08, 7.6, 1.23], [12.31, 7.1, 13.73], [1.04, 8.7, 12.04], [3.6, 6.39, 5.52], [3.97, 9.85, 13.55], [10.51, 4.97, 2.39], [7.3, 12.3, 7.04], [13.66, 13.64, 13.94], [6.8, 11.66, 13.68], [10.53, 6.61, 8.12], [1.94, 6.48, 12.66], [2.21, 9.37, 7.77], [2.62, 3.95, 5.12]], "Si": [[5.63, 8.64, 9.81], [3.01, 1.96, 6.45], [12.68, 8.86, 12.16], [4.36, 6.1, 12.59], [1.63, 10.2, 13.82], [11.41, 8.96, 10.19], [8.06, 1.94, 0.02], [12.85, 2.19, 4.79], [5.06, 4.05, 13.55], [7.16, 4.0, 0.73], [12.78, 4.99, 12.73], [4.87, 7.75, 0.14], [5.76, 3.0, 11.51], [0.07, 1.59, 12.76], [10.35, 2.15, 13.56], [7.88, 9.29, 9.97], [8.18, 4.49, 2.81], [2.12, 9.89, 10.24], [11.54, 3.04, 1.31], [5.46, 13.29, 12.44], [3.47, 0.59, 1.36], [13.8, 7.66, 1.62], [5.49, 0.56, 2.64], [12.3, 4.15, 6.0], [0.66, 9.85, 1.93], [1.36, 12.33, 12.93], [4.11, 5.18, 8.75], [6.91, 1.07, 12.19], [3.27, 13.7, 13.26], [5.23, 6.37, 10.42], [7.78, 0.5, 1.86], [1.5, 6.23, 1.01], [10.3, 6.78, 0.86], [13.5, 3.36, 0.1], [9.97, 13.67, 5.57], [13.63, 13.71, 2.29], [4.29, 10.1, 11.11], [11.39, 5.75, 4.5], [1.73, 0.47, 3.01]], "Te": [[1.99, 6.41, 7.93], [8.52, 0.67, 7.3], [12.07, 10.61, 13.81], [5.65, 5.17, 6.79], [5.11, 12.31, 10.14], [8.44, 2.99, 4.84], [8.87, 12.41, 1.09], [1.81, 12.45, 6.93], [2.43, 9.87, 3.79], [0.9, 12.12, 10.45], [11.07, 11.49, 9.73], [7.2, 4.72, 10.25], [13.45, 7.18, 4.11], [6.89, 6.51, 3.64], [11.06, 4.0, 8.16], [10.58, 4.02, 11.82], [9.58, 7.01, 5.72], [9.34, 8.89, 1.84], [4.87, 9.26, 7.48], [0.5, 5.07, 10.94], [5.15, 11.05, 1.54], [9.38, 11.26, 5.57], [12.75, 8.05, 8.25], [4.97, 1.31, 7.92], [5.28, 13.08, 4.64], [12.75, 1.08, 10.72], [7.87, 9.5, 12.53], [12.45, 0.07, 6.18], [3.7, 6.72, 2.13], [5.04, 3.01, 3.27], [2.53, 1.88, 12.06], [8.71, 0.15, 10.72], [12.98, 11.4, 3.19], [8.28, 5.99, 13.47], [0.98, 2.17, 8.02]]}}, "density": {"method": "The volume that VASP's r²SCAN+rVV10 gave after the learned potential's quench.", "known_error": "It was about 4% under the measured density in 32 chalcogenide glasses and films.", "g_per_cm3": 4.47}, "thermal_conductivity": {"method": "Calculated by the harmonic theory of Allen and Feldman, in r²SCAN+rVV10 without spin, by our plane-wave PAW DFT code. That relaxed the cell's atoms again at its volume, to 0.003 eV/Å, and found its force constants by perturbation theory, at 300 eV and Γ. They were interpolated to 4×4×4 wavevectors. The long-ranged forces of the Born charges are left out in this cell, where the filled and empty levels at that k-point, which may be a defect's, lie within 0.5 eV, and the levels there are smeared by 0.05 eV. A mode's diffusivity sums its couplings to the others by the heat flux, and we gave that sum's delta function a Gaussian's standard deviation of 0.52 meV, which is four spacings of the lower half of the modes. The modes have Bose–Einstein statistics, and the structure is frozen at every temperature. Anharmonicity, the long free paths of sound waves, any electrons' heat and a film's interfaces are left out.", "known_error": "It usually reads low, and it failed its check on changes. For about 35 chalcogenide glasses and films at room temperature, it gave a median of about 0.75 of the measured value, and 0.6 to 1.15 for eight in ten. Most bulk selenides read about 0.7, as did Ge₂Sb₂Te₅, the best-measured film, while one laboratory's films and two Te-rich glasses mostly read high. It followed the changes among bulk Ge–Ga–Se glasses, but among like tellurides it did worse than assuming none. Other temperatures are unchecked, and many such glasses soften or crystallise below 600 K.", "at_300_k_w_per_m_k": 0.182, "along_x_y_and_z_at_300_k_w_per_m_k": [0.198, 0.184, 0.165], "by_temperature_w_per_m_k": {"100 K": 0.155, "150 K": 0.17, "200 K": 0.176, "250 K": 0.18, "300 K": 0.182, "400 K": 0.185, "500 K": 0.186, "600 K": 0.187}}, "run_times": ["r²SCAN+rVV10 relaxation, perturbation theory and Allen–Feldman sums in our DFT code (100 atoms): 654 s on 16 vCPUs (AMD EPYC)."]}